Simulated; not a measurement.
{"formula": "Ba3MgTa2O9", "space_group": "P-3m1", "property": "relaxed structure and ground state", "method": {"name": "optB88-vdW", "program": "VASP 6.6.1", "in_general": "The crystal is relaxed with density functional theory in VASP, a plane-wave PAW code, using optB88-vdW, a nonlocal van der Waals functional, with spin. DFT starts from a learned potential's guess (PET-MAD or PET-OMat) where that lies near the starting structure, and from the starting structure too where the guess goes far. A few collinear magnetic orders are tried wherever a moment survives, and the relaxation keeps the starting symmetry unless such an order lowers it. All this is at 0 K, for perfectly ordered crystals, without zero-point energy, spin–orbit coupling or a Hubbard U. VASP gives the energies, forces and stresses, and our own optimiser moves the atoms and the cell, with the stress corrected for the finite cutoff."}, "values": {"volume_Å3_per_atom": 13.83, "density_g_per_cm3": 7.54, "formation_energy_eV_per_atom": -3.344, "band_gap_eV": 3.38, "least_direct_gap_eV": 3.55, "magnetic_order": "none"}, "structure": {"cell": {"a": 5.799, "c": 7.126}, "sites": [["Ba", "1a", 0, 0, 0], ["Ba", "2d", "1/3", "2/3", 0.3363], ["Mg", "1b", 0, 0, 0.5], ["Ta", "2d", "1/3", "2/3", 0.8229], ["O", "3e", 0.5, 0, 0], ["O", "6i", 0.1713, 0.8287, 0.6746]], "relaxed_in": "optB88-vdW", "starting_structure": "a measured one from the Crystallography Open Database", "before_relaxation": {"space_group": "P-3m1", "cell": {"a": 5.774, "c": 7.094}, "sites": [["Ba", "1a", 0, 0, 0], ["Ba", "2d", "1/3", "2/3", 0.335], ["Mg", "1b", 0, 0, 0.5], ["Ta", "2d", "1/3", "2/3", 0.8224], ["O", "3e", 0.5, 0, 0], ["O", "6i", 0.1708, 0.8292, 0.6748]]}}, "measured": ["Measured at an unlisted temperature: a = 5.774 Å and c = 7.094 Å (Lufaso, Chemistry of Materials, 2004; COD 4000400). The relaxed volume is 1.3% larger. In the measured cell, the relaxed fractional coordinates put every atom within 0.01 Å of its measured place."], "notes_on_the_results": {"notes": ["Relaxed Ba₃MgTa₂O₉: space group P-3m1, 15 atoms in the primitive cell, 13.83 Å³ per atom, 7.54 g/cm³", "Neighbours: Ba1 has 12 O (6 at 2.89 and 6 at 2.90 Å) [BaO₁₂ cuboctahedron]. Ba2 has 12 O (6 at 2.90, 3 at 2.91 and 3 at 2.92 Å) [BaO₁₂ cuboctahedron]. Mg has 6 O at 2.12 Å [MgO₆ octahedron]. Ta has 6 O (3 at 1.94 and 3 at 2.10 Å) [TaO₆ octahedron]. O1 has 2 Ta at 2.10 Å (180° apart) and 4 Ba (2 at 2.90 and 2 at 2.92 Å). O2 has 1 Ta at 1.94 Å, 1 Mg at 2.12 Å and 4 Ba (1 at 2.89, 2 at 2.90 and 1 at 2.91 Å). The shortest Ba–Ta distance is 3.47 Å and Ba–Mg 3.55 Å.", "Formation energy: −3.344 eV per atom, from bcc Ba (space group Im-3m), hcp Mg (space group P6_3/mmc), bcc Ta (space group Im-3m) and O₂ molecules.", "Magnetism: no moments survive from a start with parallel spins.", "Band gap (optB88-vdW): 3.38 eV, indirect, from A to Γ. The least direct gap is 3.55 eV, at Γ."]}, "run_times": {"this_calculation": ["VASP, optB88-vdW single point, 2 runs (15 atoms): 95 s (5×5×5 k-mesh) and 5.5 min (36 k-points, spin-polarised, light settings) on 32 vCPUs (AMD EPYC).", "The learned potential PET-OMat, finite-difference Hessian to precondition DFT's relaxation (15 atoms): 13 s on 4 vCPUs (AMD EPYC).", "VASP, optB88-vdW relaxation (15 atoms, 36 k-points, 3 steps): 1.7 min on 32 vCPUs (AMD EPYC).", "VASP, optB88-vdW single point with band energies (15 atoms, 4×4×4 k-mesh, bands at 46 k-points): 1.9 min on 32 vCPUs (AMD EPYC).", "Together these used 5.7 vCPU-hours."]}}